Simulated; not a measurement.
{"formula": "Sn2Ta2O7", "space_group": "Fd-3m", "property": "relaxed structure and ground state", "method": {"name": "PBE", "program": "VASP 6.6.1", "in_general": "The crystal is relaxed with density functional theory in VASP, a plane-wave PAW code, using PBE, a GGA functional, with spin. DFT starts from a learned potential's guess (PET-MAD or PET-OMat) where that lies near the starting structure, and from the starting structure too where the guess goes far. A few collinear magnetic orders are tried wherever a moment survives, and the relaxation keeps the starting symmetry unless such an order lowers it. All this is at 0 K, for perfectly ordered crystals, without zero-point energy, spin–orbit coupling, a Hubbard U or long-range dispersion forces. VASP gives the energies, forces and stresses, and our own optimiser moves the atoms and the cell, with the stress corrected for the finite cutoff."}, "values": {"volume_Å3_per_atom": 14.01, "density_g_per_cm3": 7.67, "formation_energy_eV_per_atom": -2.206, "band_gap_eV": 1.53, "least_direct_gap_eV": 1.66, "magnetic_order": "none"}, "structure": {"origin_choice": 2, "cell": {"a": 10.722}, "sites": [["Sn", "16c", 0, 0, 0], ["Ta", "16d", 0.5, 0.5, 0.5], ["O", "8a", 0.125, 0.125, 0.125], ["O", "48f", 0.4382, 0.125, 0.125]], "relaxed_in": "PBE", "starting_structure": "a calculated one from the Materials Project", "before_relaxation": {"space_group": "Fd-3m", "origin_choice": 2, "cell": {"a": 10.729}, "sites": [["Sn", "16c", 0, 0, 0], ["Ta", "16d", 0.5, 0.5, 0.5], ["O", "8a", 0.125, 0.125, 0.125], ["O", "48f", 0.438, 0.125, 0.125]]}}, "notes_on_the_results": {"notes": ["Relaxed Sn₂Ta₂O₇: space group Fd-3m, 22 atoms in the primitive cell, 14.01 Å³ per atom, 7.67 g/cm³", "Neighbours: Sn has 8 O (2 at 2.32 and 6 at 2.77 Å, the nearest two 180° apart). Ta has 6 O at 2.01 Å [TaO₆ octahedron]. O1 has 4 Sn at 2.32 Å. O2 has 2 Ta at 2.01 Å (141° apart) and 2 Sn at 2.77 Å. The shortest Sn–Sn distance is 3.79 Å, Sn–Ta 3.79 Å and Ta–Ta 3.79 Å.", "Formation energy: −2.206 eV per atom, from grey Sn (space group Fd-3m), bcc Ta (space group Im-3m) and O₂ molecules.", "Magnetism: no moments survive from a start with parallel spins.", "Band gap (PBE): 1.53 eV, indirect, from L to Γ. The least direct gap is 1.66 eV, at L."]}, "run_times": {"this_calculation": ["VASP, PBE single point, 2 runs (22 atoms): 65 s (16 k-points, spin-polarised, light settings) and 3.8 min (4×4×4 k-mesh) on 32 vCPUs.", "The learned potential PET-OMat, finite-difference Hessian to precondition DFT's relaxation (22 atoms): 12 s on 4 vCPUs (Intel Xeon).", "VASP, PBE relaxation (22 atoms, 16 k-points, 3 steps): 90 s on 32 vCPUs (AMD EPYC).", "VASP, PBE single point with band energies (22 atoms, 3×3×3 k-mesh, bands at 28 k-points): 5.9 min on 32 vCPUs (AMD EPYC).", "Together these used 6.5 vCPU-hours."]}}